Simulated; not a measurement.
{"material": "amorphous SiO₂/largely crystalline HfO₂ with an oxide layer of 75% Zr and 25% Ti", "family": "dipole layers between amorphous silica and largely crystalline hafnia", "design": {"dopant": "Zr", "codopant": "Ti", "share": 25}, "added_cations_1e14_per_cm2": {"Ti": 1.81, "Zr": 5.44}, "method": "Learned potentials made this structure. NEP89 quenched the two films, and PET-MAD relaxed them, and then, with every mass set to 25 u, melted the middle of the stack at 5000 K, held it at 3200 K for 4.5 ps, cooled it to 1400 K in 9 ps and then to 100 K, and relaxed it. r²SCAN at 500 eV (PAW, Γ point, dipole correction) then relaxed it for up to 12 steps, towards 0.12 eV/Å. Atoms tagged 0 stayed where the potentials put them, and those tagged 2 moved as one body. The undoped stacks' and crystalline oxides' values were calculated beforehand in the DFT code, with the same PAW files. A threshold shift is the vacuum step of a blank, which is the same stack with a layer of HfO₂, less this stack's.", "check_against_measurements": "This method missed its check: for six elements, differences between mean shifts were 0.32 V off, where 0.25 was allowed and predicting no change gives 0.44. That supports a large change's direction, and not its size. The other quantities are unchecked. Measured with Ti alone, in other stacks: about +0.25 V for 1 nm of its oxide (Maeng et al., Applied Physics Letters 96, 082905, 2010). No measured shift was compared for Zr.", "limits": "There is no silicon channel, gate metal or fixed charge, and the layer was put at the interface by hand. The potentials have no explicit long-range electrostatics. PET-MAD's energies favour large dipoles more than r²SCAN's do, so it probably exaggerates differences between layers. The slab's free faces can set its gap. The melt's height is fixed by an assumed volume for each oxide, which the added thickness mostly repeats.", "note": "This is one small glass. Its step scatters from glass to glass by 0.6 to 1.2 V, depending on the layer, so only the mean of many is a prediction. A state's shares are as the DFT code divides it among the atoms, and another division would give other shares.", "zero_of_the_shifts": "The blank only adds HfO₂ to HfO₂, which should shift nothing, yet its vacuum step lies 0.26 ± 0.05 V from that of the stack with no layer, for an unknown cause. So the zero of these shifts is unsure by about that much, and those from the blank were mostly more negative than the measured ones. This layer's mean shift is negative from the blank and positive from the stack with no layer, so the calculation doesn't show which way it moves a threshold.", "threshold_shift_of_all_cells_V": {"mean": -0.047, "standard_error": 0.061, "cells": 127, "mean_from_the_stack_with_no_layer": 0.218}, "r2SCAN": {"vacuum_step_hafnia_less_silica_eV": -1.636, "slab_gap_eV": 3.398, "highest_filled_state_shares": {"Si": 0.0, "O": 0.96, "Hf": 0.04, "Zr": 0.0, "Ti": 0.0}, "lowest_empty_state_shares": {"Si": 0.01, "O": 0.23, "Hf": 0.01, "Zr": 0.04, "Ti": 0.7}, "threshold_shift_V": -0.766, "largest_force_left_eV_per_angstrom": 0.077, "dopants": {"Ti": {"effective_coordination_number": 4.48, "oxygen_bond_angstrom": 1.883, "share_of_its_oxygens_on_Si": 0.2, "share_of_its_oxygens_on_Hf": 0.6}, "Zr": {"effective_coordination_number": 4.95, "oxygen_bond_angstrom": 2.055, "share_of_its_oxygens_on_Si": 0.41, "share_of_its_oxygens_on_Hf": 0.48}}, "Si_O_Si_bridges": 42, "oxygens_on_one_Si": 12, "O_O_bonds": 0}, "structure_from_the_learned_potentials": {"cell_angstrom": [10.5, 10.5, 29.0], "elements": "Si O O O O O Si Si Si O O Si O O O O Si O Si O O Si Si O O O Si O O Si O O Si Si O Si O Si O O Si Si Si O O O O O Si O O O O O O O O O Si O O O Si O Si O Si O O O Si O Hf Hf Hf O O O O O O O O O O O O Hf Hf Hf O O Hf Hf Hf O Hf Hf O Hf Hf O O O O O Hf O O O Hf Hf O Hf O O O Hf O Hf O O O O O O O O Hf O O O O O O Hf Hf Hf O Hf O O O O O O Zr O O O O Zr Zr Zr O O O O O Ti O O O Ti Zr O O Zr", "tags": "111000101110100101011000000101000111100011001001010100101011011010010101222211222112211111121122212121211122111121112212211112222212212122211122111111111111111111111111", "positions_angstrom": [[10.133, 5.519, 10.999], [9.09, 5.208, 9.803], [4.141, 10.333, 9.697], [1.648, 9.165, 5.58], [3.771, 7.743, 5.202], [7.476, 1.032, 5.843], [4.601, 1.612, 13.029], [8.667, 5.42, 8.256], [6.83, 0.828, 14.802], [10.272, 10.475, 12.774], [5.751, 4.118, 10.909], [5.131, 8.196, 5.989], [9.685, 8.676, 11.278], [7.151, 5.95, 8.136], [3.136, 3.356, 7.145], [5.641, 6.694, 10.801], [9.757, 3.975, 6.234], [0.642, 4.243, 11.419], [4.71, 3.02, 7.117], [3.392, 0.583, 13.383], [2.131, 4.325, 9.265], [0.182, 9.459, 6.196], [2.316, 7.725, 5.898], [6.136, 0.165, 7.865], [9.752, 8.157, 5.858], [8.655, 4.036, 7.422], [6.038, 0.501, 6.305], [1.872, 9.555, 11.129], [9.465, 2.635, 5.428], [1.92, 5.036, 10.7], [4.958, 1.707, 6.179], [1.26, 6.576, 5.479], [10.224, 6.617, 6.044], [3.354, 9.207, 10.605], [7.667, 9.886, 14.799], [5.384, 2.638, 10.292], [3.088, 1.074, 16.269], [5.891, 5.716, 7.147], [1.317, 1.88, 8.447], [0.708, 3.971, 6.951], [5.776, 10.497, 9.43], [4.992, 5.414, 11.604], [0.189, 0.71, 8.606], [9.818, 6.382, 7.615], [6.759, 8.211, 12.677], [0.458, 9.828, 7.772], [9.933, 0.17, 5.48], [6.365, 1.316, 10.216], [9.016, 1.282, 6.196], [4.368, 2.112, 11.486], [6.062, 6.858, 5.973], [10.43, 0.46, 10.152], [9.345, 1.273, 7.817], [4.539, 5.926, 8.039], [3.386, 7.8, 9.783], [2.402, 7.455, 7.508], [9.229, 6.052, 12.213], [9.585, 5.311, 5.305], [0.281, 9.897, 11.323], [3.372, 5.23, 11.38], [4.741, 8.423, 7.56], [4.398, 8.849, 11.811], [9.43, 6.121, 13.823], [5.104, 2.772, 8.662], [5.826, 8.217, 11.319], [5.697, 9.625, 5.482], [1.774, 3.389, 8.016], [0.974, 6.392, 10.536], [5.662, 4.224, 6.547], [5.232, 5.853, 13.175], [3.788, 7.325, 8.315], [6.453, 9.182, 10.165], [4.43, 4.529, 23.358], [7.93, 9.782, 23.376], [6.179, 1.865, 22.262], [7.93, 0.75, 21.984], [4.514, 10.042, 18.102], [4.658, 2.803, 14.107], [6.181, 8.488, 23.746], [4.431, 3.276, 21.773], [7.933, 8.531, 21.791], [6.073, 4.185, 16.324], [0.92, 4.839, 18.054], [6.177, 5.677, 23.791], [6.176, 0.431, 23.798], [6.601, 7.056, 15.828], [6.228, 2.132, 20.03], [2.721, 6.145, 18.462], [4.55, 8.67, 19.663], [6.063, 5.726, 17.722], [6.217, 7.467, 20.198], [4.43, 0.749, 21.976], [9.639, 6.121, 18.547], [0.903, 3.374, 19.607], [4.429, 9.784, 23.373], [0.929, 0.75, 21.977], [0.929, 4.531, 23.364], [7.95, 3.421, 19.575], [4.432, 8.529, 21.79], [6.157, 0.771, 18.331], [7.928, 4.529, 23.362], [2.122, 6.686, 16.508], [2.68, 0.434, 23.794], [7.985, 2.023, 17.978], [6.235, 9.974, 19.922], [2.648, 4.644, 19.899], [2.681, 7.119, 22.271], [9.676, 3.237, 23.737], [9.62, 2.071, 20.038], [1.716, 9.544, 17.793], [4.394, 3.548, 19.646], [1.114, 8.869, 19.771], [9.683, 8.49, 23.747], [7.823, 8.672, 19.707], [7.694, 9.893, 17.848], [4.159, 4.706, 17.845], [7.93, 6.005, 21.978], [9.679, 1.868, 22.266], [2.772, 9.985, 20.006], [9.681, 7.12, 22.272], [2.681, 5.678, 23.791], [9.786, 9.858, 19.566], [7.872, 2.046, 14.82], [9.48, 7.34, 20.175], [2.701, 2.139, 20.026], [2.681, 3.238, 23.729], [0.925, 3.277, 21.78], [9.681, 0.433, 23.798], [2.68, 1.866, 22.26], [7.929, 3.278, 21.776], [4.489, 2.155, 18.126], [9.679, 5.678, 23.792], [0.931, 6.002, 21.977], [0.437, 5.768, 14.196], [0.93, 8.528, 21.79], [9.621, 0.717, 18.136], [0.93, 9.784, 23.372], [6.18, 7.12, 22.27], [6.178, 3.236, 23.731], [2.809, 0.769, 18.348], [6.176, 4.648, 19.482], [9.663, 4.576, 19.883], [4.431, 6.002, 21.973], [2.68, 8.49, 23.744], [0.896, 1.747, 18.197], [4.562, 7.166, 18.215], [4.339, 2.973, 16.078], [2.65, 3.832, 15.668], [4.569, 8.473, 14.706], [2.784, 7.426, 20.126], [0.877, 7.324, 18.543], [8.713, 9.204, 12.961], [8.314, 8.412, 16.358], [8.137, 3.736, 15.844], [9.08, 7.723, 14.216], [10.063, 3.62, 16.096], [9.912, 9.662, 16.69], [7.838, 7.318, 18.131], [1.608, 9.001, 15.094], [5.774, 7.311, 14.22], [8.309, 5.206, 14.518], [8.109, 4.781, 17.818], [5.85, 0.992, 16.099], [0.959, 8.262, 16.611], [1.078, 4.905, 15.881], [9.878, 7.022, 16.574], [6.015, 0.776, 13.356], [3.259, 10.031, 15.014]]}, "structure_after_r2SCAN": {"cell_angstrom": [10.5, 10.5, 29.0], "elements": "Si O O O O O Si Si Si O O Si O O O O Si O Si O O Si Si O O O Si O O Si O O Si Si O Si O Si O O Si Si Si O O O O O Si O O O O O O O O O Si O O O Si O Si O Si O O O Si O Hf Hf Hf O O O O O O O O O O O O Hf Hf Hf O O Hf Hf Hf O Hf Hf O Hf Hf O O O O O Hf O O O Hf Hf O Hf O O O Hf O Hf O O O O O O O O Hf O O O O O O Hf Hf Hf O Hf O O O O O O Zr O O O O Zr Zr Zr O O O O O Ti O O O Ti Zr O O Zr", "tags": "111000101110100101011000000101000111100011001001010100101011011010010101222211222112211111121122212121211122111121112212211112222212212122211122111111111111111111111111", "positions_angstrom": [[10.185, 5.471, 10.958], [9.124, 5.177, 9.782], [4.202, 10.308, 9.713], [1.648, 9.165, 5.58], [3.771, 7.743, 5.202], [7.476, 1.032, 5.843], [4.74, 1.496, 12.94], [8.667, 5.42, 8.256], [6.991, 0.663, 14.655], [10.325, 10.345, 12.754], [5.823, 4.072, 10.88], [5.131, 8.196, 5.989], [9.79, 8.605, 11.157], [7.151, 5.95, 8.136], [3.136, 3.356, 7.145], [5.658, 6.642, 10.744], [9.757, 3.975, 6.234], [0.678, 4.194, 11.386], [4.71, 3.02, 7.117], [3.52, 0.481, 13.28], [2.168, 4.311, 9.258], [0.182, 9.459, 6.196], [2.316, 7.725, 5.898], [6.136, 0.165, 7.865], [9.752, 8.157, 5.858], [8.655, 4.036, 7.422], [6.038, 0.501, 6.305], [1.944, 9.547, 11.127], [9.465, 2.635, 5.428], [1.964, 4.995, 10.699], [4.958, 1.707, 6.179], [1.26, 6.576, 5.479], [10.224, 6.617, 6.044], [3.418, 9.181, 10.613], [7.794, 9.706, 14.693], [5.448, 2.604, 10.257], [3.291, 0.933, 16.134], [5.891, 5.716, 7.147], [1.317, 1.88, 8.447], [0.708, 3.971, 6.951], [5.827, 10.47, 9.428], [5.047, 5.353, 11.557], [0.189, 0.71, 8.606], [9.818, 6.382, 7.615], [6.856, 8.084, 12.597], [0.458, 9.828, 7.772], [9.933, 0.17, 5.48], [6.446, 1.298, 10.172], [9.016, 1.282, 6.196], [4.441, 2.05, 11.432], [6.062, 6.858, 5.973], [10.467, 0.45, 10.157], [9.345, 1.273, 7.817], [4.539, 5.926, 8.039], [3.403, 7.78, 9.789], [2.402, 7.455, 7.508], [9.276, 6.013, 12.165], [9.585, 5.311, 5.305], [0.351, 9.855, 11.282], [3.421, 5.165, 11.378], [4.741, 8.423, 7.56], [4.477, 8.79, 11.797], [9.562, 5.967, 13.764], [5.104, 2.772, 8.662], [5.886, 8.152, 11.271], [5.697, 9.625, 5.482], [1.774, 3.389, 8.016], [1.026, 6.353, 10.529], [5.662, 4.224, 6.547], [5.342, 5.749, 13.124], [3.788, 7.325, 8.315], [6.509, 9.142, 10.134], [4.662, 4.327, 23.172], [8.162, 9.58, 23.19], [6.411, 1.663, 22.075], [8.162, 0.548, 21.798], [4.737, 9.856, 17.932], [4.868, 2.68, 14.009], [6.413, 8.285, 23.559], [4.663, 3.074, 21.587], [8.165, 8.329, 21.604], [6.302, 4.017, 16.196], [1.134, 4.639, 17.882], [6.409, 5.474, 23.604], [6.408, 0.228, 23.611], [6.784, 6.895, 15.734], [6.472, 1.933, 19.855], [2.938, 5.946, 18.277], [4.772, 8.473, 19.479], [6.29, 5.553, 17.568], [6.448, 7.259, 20.002], [4.662, 0.547, 21.79], [9.871, 5.923, 18.385], [1.129, 3.177, 19.427], [4.661, 9.581, 23.187], [1.161, 0.548, 21.79], [1.161, 4.328, 23.177], [8.171, 3.236, 19.401], [4.664, 8.327, 21.603], [6.371, 0.583, 18.167], [8.16, 4.327, 23.175], [2.332, 6.476, 16.33], [2.911, 0.231, 23.608], [8.21, 1.865, 17.772], [6.451, 9.774, 19.753], [2.86, 4.45, 19.724], [2.913, 6.917, 22.084], [9.908, 3.035, 23.55], [9.829, 1.862, 19.843], [1.966, 9.335, 17.609], [4.616, 3.366, 19.484], [1.342, 8.674, 19.591], [9.914, 8.287, 23.56], [8.052, 8.487, 19.539], [7.922, 9.729, 17.7], [4.383, 4.517, 17.683], [8.162, 5.802, 21.792], [9.911, 1.666, 22.079], [2.992, 9.789, 19.839], [9.913, 6.918, 22.085], [2.913, 5.476, 23.605], [10.018, 9.666, 19.389], [8.065, 1.853, 14.641], [9.714, 7.146, 19.996], [2.924, 1.945, 19.858], [2.913, 3.036, 23.542], [1.157, 3.075, 21.593], [9.913, 0.23, 23.612], [2.912, 1.664, 22.073], [8.161, 3.075, 21.59], [4.707, 1.967, 17.989], [9.911, 5.476, 23.605], [1.163, 5.8, 21.791], [0.583, 5.595, 14.043], [1.162, 8.326, 21.603], [9.837, 0.539, 17.974], [1.162, 9.582, 23.186], [6.412, 6.918, 22.083], [6.41, 3.033, 23.544], [3.031, 0.579, 18.189], [6.395, 4.45, 19.326], [9.898, 4.374, 19.722], [4.663, 5.8, 21.786], [2.912, 8.288, 23.557], [1.117, 1.541, 18.036], [4.772, 6.98, 18.031], [4.548, 2.834, 15.971], [2.853, 3.677, 15.533], [4.758, 8.365, 14.648], [3.008, 7.226, 19.938], [1.1, 7.128, 18.367], [8.825, 9.012, 12.859], [8.534, 8.241, 16.221], [8.35, 3.49, 15.737], [9.216, 7.567, 14.165], [10.276, 3.378, 15.956], [10.136, 9.452, 16.555], [8.084, 7.142, 17.969], [1.801, 8.797, 14.919], [5.932, 7.181, 14.155], [8.478, 5.017, 14.457], [8.333, 4.601, 17.682], [6.046, 0.855, 15.97], [1.182, 8.046, 16.44], [1.253, 4.701, 15.712], [10.102, 6.803, 16.412], [6.14, 0.618, 13.231], [3.413, 9.89, 14.884]]}, "run_times": ["melt and quench of 2 cells with the learned potential PET-MAD, 64 runs (168 atoms): 2,771 to 4,837 s each on 4 vCPUs (AMD EPYC, Intel Xeon).", "r²SCAN relaxation, 128 runs (168 atoms): 106 to 725 s each on 16 vCPUs (AMD EPYC, Intel Xeon).", "HSE06 single point, 4 runs (168 atoms): 511 to 561 s each on 16 vCPUs (AMD EPYC)."]}